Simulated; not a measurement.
{"formula": "YTi3", "space_group": "P6_3/mmc", "property": "electric field gradients and quadrupole couplings", "method": {"name": "r²SCAN", "program": "dft", "known_error": "In our tests on 74 crystals, none a known magnet or with a U, 83 quadrupole couplings lay typically 10% from the measured ones, but small ones can be far off, and in four salts with nearly degenerate d orbitals Fe's Mössbauer splittings were mostly 1.6 to 3 times too large."}, "notes": ["The gradients are for atoms at rest. Vzz is the tensor's principal value of largest size. A coupling is the size of eQVzz/h, for the isotope's tabulated quadrupole moment Q (Stone, IAEA, INDC(NDS)-0833, 2021).", "The remaining notes are on the crystal's structure and ground state.", "r²SCAN can give a metal moments that are too large, or that the real one lacks, and can choose the wrong order."], "caution": "Some of these results are doubtful; see the notes after them.", "values": {"sites": {"Y": {"Vzz_1e21_V_per_m2": 6.87, "asymmetry": 0.19}, "Ti": {"Vzz_1e21_V_per_m2": -1.32, "asymmetry": 0.76, "Vzz_axis": "at right angles to c (towards a neighbouring Y)", "isotope": "49Ti", "quadrupole_coupling_size_MHz": 7.86, "highest_NQR_line_MHz": 1.58}}}, "structure": {"cell": {"a": 6.355, "c": 4.801}, "sites": [["Y", "2c", "1/3", "2/3", 0.25], ["Ti", "6h", 0.8492, 0.6984, 0.25]], "relaxed_in": "r²SCAN", "starting_structure": "a calculated one from the Open Quantum Materials Database"}, "ground_state": {"method": "r²SCAN", "program": "dft", "energy_above_hull_meV_per_atom": 199, "magnetic_order": "antiferromagnetic"}, "notes_on_the_results": {"notes": ["At Y, a coarser mesh of k-points may change the gradient by up to a quarter, or by 0.04 × 10²¹ V/m² where it is small.", "The gradients are those of the magnetic state, whose order, uneven filling of the orbitals or slight distortion can give a site a gradient or an asymmetry that the structure's symmetry forbids. Where it makes a site's atoms differ, the largest is given. Vzz runs from −1.32 to −1.08 at Ti. An NQR line leaves out the hyperfine field of that order, which would split it.", "The remaining notes are on the crystal's structure and ground state.", "In its magnetic order, a distortion strains the crystal by up to 0.4% and shifts atoms by up to 0.04 Å, which is averaged out in the structure that is given."]}, "run_times": {"this_property": ["r²SCAN single point with electric field gradients, 2 runs (16 atoms, spin-polarised): 67 s (240 k-points) and 72 s (560 k-points) on 16 vCPUs (AMD EPYC)."]}}